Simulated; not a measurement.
{"formula": "YPt6Sb", "space_group": "P4/mmm", "property": "Bader charges", "method": {"name": "r²SCAN, with Bader's analysis of the density", "program": "our DFT code", "known_error": "In our tests on over 100 crystals, our DFT code's and VASP's mean charges of an element differed by 0.01 e in the median, and by about 0.3 e at most, in perchlorates, where our DFT code's match a calculation with all the electrons."}, "notes": ["Sites are numbered by element in the order of the structure's list, and are given only where an element's atoms differ by 0.05 e or more.", "A Bader charge is not an oxidation state: in a salt it's usually smaller, and in an alloy it also counts how the atoms share the space.", "Our own script averages the atoms' charges, and gives any maximum of the density on a bond between two like atoms of a non-metal or metalloid to those atoms.", "Electrons between the atoms, as in an electride, count as an atom's unless the density has a maximum there.", "The values leave out spin–orbit coupling."], "values": {"mean_charges_e": {"Y": 1.81, "Pt": -0.48, "Sb": 1.06}, "charges_of_unlike_sites_e": {"Pt1": -0.59, "Pt2": -0.37, "Pt3": -0.48}, "mean_basin_volumes_Å3": {"Y": 12.1, "Pt": 18.0, "Sb": 15.1}}, "structure": {"cell": {"a": 4.066, "c": 8.167}, "sites": [["Y", "1a", 0, 0, 0], ["Pt", "1c", 0.5, 0.5, 0], ["Pt", "1d", 0.5, 0.5, 0.5], ["Pt", "4i", 0, 0.5, 0.255], ["Sb", "1b", 0, 0, 0.5]], "relaxed_in": "r²SCAN", "starting_structure": "a calculated one from the Alexandria database"}, "ground_state": {"method": "r²SCAN", "program": "our DFT code", "energy_above_hull_meV_per_atom": 67, "magnetic_order": "none"}, "run_times": {"this_property": ["Our DFT code, r²SCAN single point with Bader charges (8 atoms, 648 k-points): 22 s on 4 vCPUs (AMD EPYC)."]}}